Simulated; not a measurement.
{"formula": "CaCuAu11", "space_group": "C2/m", "property": "optical response and colour of a metal", "method": {"name": "r²SCAN", "program": "dft", "known_error": "In our tests on 21 metals, its reflectance near 633 nm missed the measured one by 4 percentage points in the median, but by 19 to 28 in copper, TiN and AuAl₂, and in an earlier test by 38 in VN."}, "notes": ["The spectrum is that of independent particles, without local fields or spin–orbit coupling. The free electrons' damping isn't calculated, but taken as 0.1 eV. The transitions between bands are smeared by 0.1 eV, and their lifetimes, which would smooth peaks and dips, are left out.", "A reflectance is a flat surface's at normal incidence, and the colour is that of its mirror reflection in daylight. They and ε are means over polarisations. The film is free-standing and has that mean ε, and the sunlight is AM1.5G. The sphere is far smaller than the wavelength, and a value for a range is a mean over photon energy.", "r²SCAN puts the filled d bands of Au too high, so any transitions from them begin too low, in a true metal by some tenths of an eV.", "The lowest plasmon is taken as the first energy at which ε₁ rises through zero with an ε₂ under 2, or under 5 if that zero is sharp."], "values": {"unscreened_plasma_energy_of_free_electrons_eV": 5.46, "least_unscreened_plasma_energy_over_polarisations_eV": 4.86, "polarisation_of_plasmon_and_onset": "in the direction in which the crystal conducts best", "lowest_plasmon_eV": null, "interband_onset_eV": null, "reflectance_percent": {"450 nm": 48, "550 nm": 60, "633 nm": 71, "650 nm": 73}, "permittivity_at_633_nm": {"ε1": -10, "ε2": 9.3}, "interband_ε2": {"0.5 eV": 93, "0.75 eV": 53, "1 eV": 37, "1.25 eV": 26, "1.5 eV": 17, "2 eV": 8.9, "3 eV": 8.4, "5 eV": 5.2}, "plasmonic_quality_−ε1/ε2_at_633_nm": 1.1, "colour_CIELAB": {"L*": 82, "a*": 4, "b*": 12, "C*": 13}, "sunlight_absorbed_by_an_opaque_piece_percent": 29, "daylight_through_a_10_nm_film_percent": 40, "width_of_hyperbolic_range_eV": 0.0, "absorption_of_a_small_sphere_in_water_um2_per_um3": {"400 to 700 nm": 27, "700 to 1350 nm": 3.3}, "mean_interband_ε2_from_800_to_2500_nm": 41}, "structure": {"cell": {"a": 5.571, "b": 13.354, "c": 7.006, "beta": 112.01}, "sites": [["Ca", "2a", 0, 0, 0], ["Cu", "2d", 0, 0.5, 0.5], ["Au", "2c", 0, 0, 0.5], ["Au", "4e", 0.25, 0.25, 0], ["Au", "8j", 0.0965, 0.3947, 0.2196], ["Au", "8j", 0.1839, 0.1678, 0.352]], "relaxed_in": "r²SCAN", "starting_structure": "a calculated one from the Alexandria database"}, "ground_state": {"method": "r²SCAN", "program": "dft", "energy_above_hull_meV_per_atom": 21, "magnetic_order": "none"}, "notes_on_the_results": {"notes": ["The free electrons' plasma energy is 5.46 eV (6.0 along c, 5.5 along b and 4.9 perpendicular to the bc plane). The plasmon is given for light polarised in the direction in which the crystal conducts best. That polarisation's ε₁ first rises through zero at 6.10 eV, but with an ε₂ of 3.3 that is too damped to count as a plasmon. With such a loss a zero counts only if its width is under a fifth of its energy, and this one's width is 4.35 eV. That polarisation has no plasmon up to 22 eV.", "For light polarised in the direction in which the crystal conducts best, the ε₂ of the transitions between bands is already over 1 at 0.3 eV, the lowest energy that is looked at, so no onset is given.", "At 633 nm, by axis, ε is −12 + 7.9i nearly perpendicular to the ab plane, −11 + 6.8i along b and −8.5 + 13i at 4° from a. Depending on the polarisation, the reflectance runs from 63 to 75%, a contrast of 12 points.", "The absorption of a small sphere of it in water has no strong, clear peak between 0.5 and 5 eV, but rises to 89 μm² per μm³ by 5 eV. The sphere's plasmon needs ε₁ near −3.5 and a small ε₂.", "From 6.09 eV to 6.59 eV, ε₁ is negative for one polarisation and positive for another. But to count as hyperbolic it has to be larger in size than ε₂ in both, and no such range is 0.05 eV wide. Within that stretch it comes nearest at 6.28 eV, where ε is −0.40 + 3.0i at 11° from a and 0.24 + 3.3i at 11° from c."]}, "run_times": {"this_property": ["r²SCAN single point with independent-particle optics (13 atoms, 288 k-points, 197 bands, k·p interpolation between the k-points): 3.0 min on 16 vCPUs (Intel Xeon)."]}}